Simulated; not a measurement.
{"formula": "ReSi2O3(PO4)3", "space_group": "P-1", "property": "electric field gradients and quadrupole couplings", "method": {"name": "r²SCAN", "program": "dft", "known_error": "In our tests on 74 crystals, 83 quadrupole couplings of various elements lay typically 10% from the measured ones, and within 25% four times in five, though small ones can be far off."}, "notes": ["The gradients are for atoms at rest. Vzz is the tensor's principal value of largest size. A coupling is the size of eQVzz/h, for the isotope's tabulated quadrupole moment Q (Stone, IAEA, INDC(NDS)-0833, 2021). A site's number counts its element's sites in the structure's order. The gradients are calculated with harder PAW data than usual, which can change the gradients at elements other than Re by about a tenth.", "Spin–orbit coupling is left out, which can move the gradients at and beside Re. In our tests it moved some heavy elements' by next to nothing, and Bi's in Bi₂Se₃ by over half.", "The remaining notes are on the crystal's structure and ground state.", "The gap in r²SCAN is typically 20 to 30% too narrow, by our tests."], "caution": "Some of these results are doubtful; see the notes after them.", "values": {"sites": {"Re": {"Vzz_1e21_V_per_m2": -13.9, "asymmetry": 0.85, "Vzz_axis": "at 39° to its shortest bond (to O)", "isotope": "187Re", "quadrupole_coupling_size_MHz": 652, "highest_NQR_line_MHz": 177}, "Si1": {"Vzz_1e21_V_per_m2": -0.29, "asymmetry": 0.39}, "Si2": {"Vzz_1e21_V_per_m2": -0.44, "asymmetry": 0.68}, "P1": {"Vzz_1e21_V_per_m2": 3.71, "asymmetry": 0.68}, "P2": {"Vzz_1e21_V_per_m2": 3.66, "asymmetry": 0.77}, "P3": {"Vzz_1e21_V_per_m2": 3.02, "asymmetry": 0.51}, "O1": {"Vzz_1e21_V_per_m2": 9.22, "asymmetry": 0.24, "isotope": "17O", "quadrupole_coupling_size_MHz": 5.71, "highest_NQR_line_MHz": 1.69}, "O2": {"Vzz_1e21_V_per_m2": 10.1, "asymmetry": 0.03, "isotope": "17O", "quadrupole_coupling_size_MHz": 6.25, "highest_NQR_line_MHz": 1.87}, "O3": {"Vzz_1e21_V_per_m2": 12.6, "asymmetry": 0.13, "isotope": "17O", "quadrupole_coupling_size_MHz": 7.81, "highest_NQR_line_MHz": 2.34}, "O4": {"Vzz_1e21_V_per_m2": 11.4, "asymmetry": 0.37, "isotope": "17O", "quadrupole_coupling_size_MHz": 7.03, "highest_NQR_line_MHz": 2.06}, "O5": {"Vzz_1e21_V_per_m2": 10.6, "asymmetry": 0.11, "isotope": "17O", "quadrupole_coupling_size_MHz": 6.56, "highest_NQR_line_MHz": 1.96}, "O6": {"Vzz_1e21_V_per_m2": 12.7, "asymmetry": 0.11, "isotope": "17O", "quadrupole_coupling_size_MHz": 7.88, "highest_NQR_line_MHz": 2.36}, "O7": {"Vzz_1e21_V_per_m2": 10.7, "asymmetry": 0.23, "isotope": "17O", "quadrupole_coupling_size_MHz": 6.6, "highest_NQR_line_MHz": 1.96}, "O8": {"Vzz_1e21_V_per_m2": 11.3, "asymmetry": 0.35, "isotope": "17O", "quadrupole_coupling_size_MHz": 7.0, "highest_NQR_line_MHz": 2.05}, "O9": {"Vzz_1e21_V_per_m2": 7.16, "asymmetry": 0.15, "isotope": "17O", "quadrupole_coupling_size_MHz": 4.43, "highest_NQR_line_MHz": 1.32}, "O10": {"Vzz_1e21_V_per_m2": 12.1, "asymmetry": 0.19, "isotope": "17O", "quadrupole_coupling_size_MHz": 7.48, "highest_NQR_line_MHz": 2.23}, "O11": {"Vzz_1e21_V_per_m2": 11.2, "asymmetry": 0.3, "isotope": "17O", "quadrupole_coupling_size_MHz": 6.95, "highest_NQR_line_MHz": 2.05}, "O12": {"Vzz_1e21_V_per_m2": 12.1, "asymmetry": 0.21, "isotope": "17O", "quadrupole_coupling_size_MHz": 7.46, "highest_NQR_line_MHz": 2.22}, "O13": {"Vzz_1e21_V_per_m2": 12.5, "asymmetry": 0.13, "isotope": "17O", "quadrupole_coupling_size_MHz": 7.75, "highest_NQR_line_MHz": 2.32}, "O14": {"Vzz_1e21_V_per_m2": 6.86, "asymmetry": 0.18, "isotope": "17O", "quadrupole_coupling_size_MHz": 4.25, "highest_NQR_line_MHz": 1.27}, "O15": {"Vzz_1e21_V_per_m2": 12.2, "asymmetry": 0.19, "isotope": "17O", "quadrupole_coupling_size_MHz": 7.55, "highest_NQR_line_MHz": 2.25}, "O16": {"Vzz_1e21_V_per_m2": 12.1, "asymmetry": 0.2, "isotope": "17O", "quadrupole_coupling_size_MHz": 7.46, "highest_NQR_line_MHz": 2.22}}}, "structure": {"cell": {"a": 7.896, "b": 7.896, "c": 10.906, "alpha": 73.05, "beta": 84.97, "gamma": 60.1}, "sites": [["Re", "2i", 0.2294, 0.9707, 0.9245], ["Si", "2i", 0.1615, 0.179, 0.4735], ["Si", "2i", 0.4841, 0.5685, 0.3472], ["P", "2i", 0.0847, 0.6218, 0.3272], ["P", "2i", 0.1646, 0.8175, 0.674], ["P", "2i", 0.4768, 0.0685, 0.6715], ["O", "1a", 0, 0, 0], ["O", "1h", 0.5, 0.5, 0.5], ["O", "2i", 0.0283, 0.1432, 0.3748], ["O", "2i", 0.0391, 0.7362, 0.4285], ["O", "2i", 0.0439, 0.2517, 0.7953], ["O", "2i", 0.0749, 0.4279, 0.3772], ["O", "2i", 0.1374, 0.8744, 0.7973], ["O", "2i", 0.2561, 0.9219, 0.572], ["O", "2i", 0.2798, 0.0983, 0.0021], ["O", "2i", 0.3009, 0.5665, 0.2933], ["O", "2i", 0.3029, 0.2157, 0.5735], ["O", "2i", 0.3164, 0.5824, 0.7061], ["O", "2i", 0.3596, 0.097, 0.3767], ["O", "2i", 0.3773, 0.726, 0.009], ["O", "2i", 0.4221, 0.9636, 0.7968], ["O", "2i", 0.4506, 0.7988, 0.2925]], "relaxed_in": "r²SCAN", "starting_structure": "a calculated one from the Materials Project"}, "ground_state": {"method": "r²SCAN", "program": "dft", "energy_above_hull_meV_per_atom": 0, "magnetic_order": "none"}, "notes_on_the_results": {"notes": ["By Löwdin's projections, Re's d orbitals hold 4.49 electrons, and dxy + dx²−y² − (dxz + dyz)/2 − dz² is −0.09, with z along the axis of Vzz. These counts move charge from anions to cations, so they compare only between sites with like neighbours, and to about 0.03 electron. A positive imbalance makes Vzz more positive, but uneven p orbitals, which aren't counted, often outweigh it.", "Where the asymmetry is near 1, Vzz's sign and axis say little."]}, "run_times": {"this_property": ["r²SCAN single point with electric field gradients (42 atoms, 75 k-points, 800 eV cutoff): 60 s on 16 vCPUs (AMD EPYC).", "r²SCAN single point (42 atoms, 75 k-points): 37 s on 16 vCPUs (AMD EPYC).", "Together these used 26 vCPU-minutes."]}}